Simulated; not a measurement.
{"formula": "Ba2InTaO6", "space_group": "Fm-3m", "property": "large polarons", "method": {"name": "r²SCAN, by Fröhlich's model and Feynman's solution of it, from the band masses, the Born charges and the vibrations at Γ", "program": "dft", "known_error": "In our tests on six simple semiconductors and halides, the electrons' coupling lay within 20% of the value that follows from measurements in five (listed by Devreese, arXiv:cond-mat/0004497) and was half of it in CuCl (whose measured phonon we took from memory), and holes, edges of d or f bands and compounds of Pb, Bi or Po weren't tested."}, "notes": ["Spin–orbit coupling is left out. Where the edge is made of the p, d or f levels of In or Ta, it can change a mass severalfold, and the other values change with the mass.", "Masses are in electron masses, at the polar phonons' energy from each band edge, and α is the Fröhlich coupling. The model leaves out short-range forces, which can trap a carrier whatever its α.", "The remaining notes are on the crystal's structure and ground state.", "In a wide-gap oxide of Ti, V, Nb, Ta, Mo or W, the gap in r²SCAN is typically 0 to 15% below the measured edge of absorption, by our tests."], "caution": "Some of these results are doubtful; see the notes after them.", "structure": {"cell": {"a": 8.305}, "sites": [["Ba", "8c", 0.25, 0.25, 0.25], ["In", "4a", 0, 0, 0], ["Ta", "4b", 0.5, 0.5, 0.5], ["O", "24e", 0.2604, 0, 0]], "relaxed_in": "r²SCAN", "starting_structure": "a calculated one from the Materials Project"}, "values": {"electron_frohlich_coupling": 5.05, "electron_polaron_binding_meV": 347, "electron_polaron_mass_m_e": null, "hole_frohlich_coupling": 4.09, "hole_polaron_binding_meV": 277, "hole_polaron_mass_m_e": 5.8, "mean_longitudinal_polar_phonon_meV": 64}, "ground_state": {"method": "r²SCAN", "program": "dft", "energy_above_hull_meV_per_atom": 0, "magnetic_order": "none"}, "notes_on_the_results": {"notes": ["ε∞ is 4.34 and ε₀ is 26.1, and 1/ε∞ − 1/ε₀, as a mean over directions, is 0.192. The longitudinal polar modes that screen most lie between 50 and 88 meV.", "Electrons, at X: the conductivity mass is 2.6, and α uses ⟨√m⟩² = 3.1. Summed over the polar modes, α is 5.05, and with a mean phonon of 64 meV the length √(ħ/2mω) is 4.4 Å. The polaron is bound by 347 meV, and its mass is 19. With the band's anisotropy, the coupling is taken to add to the polaron's mass as α = 6.06 would in a round band. By direction and band, the masses run from about 1.7 to 12 or more, so one mass stands for them only roughly. The polaron's mass counts as no value, since at so strong a coupling it rises steeply with any error in α, and the carrier may trap itself.", "Holes, at Γ: the conductivity mass is 2.0, and α uses ⟨√m⟩² = 2.0, over 3 bands. Summed over the polar modes, α is 4.09, and with a mean phonon of 64 meV the length √(ħ/2mω) is 5.4 Å. The polaron is bound by 277 meV, and its mass is 5.8. The bands' mixing, which is left out, would make the polaron heavier. By direction and band, the masses run from about 0.99 to 16 or more, so one mass stands for them only roughly. So heavy a carrier, with so short a length, may really be a small polaron, which this model doesn't describe."]}, "run_times": {"this_property": ["r²SCAN DFPT Γ-point phonons, permittivity and Born charges with their ground state (10 atoms, 4×4×4 k-mesh, 4×4×4 k-mesh for the density and further k-points of its own for the field's response): 30 s on 4 vCPUs (AMD EPYC).", "r²SCAN single point with band energies, 2 runs (10 atoms, 4×4×4 k-mesh): 9 s (bands at 56 k-points) and 10 s (bands at 49 k-points) on 4 vCPUs (AMD EPYC).", "Together these used 3.3 vCPU-minutes."]}}